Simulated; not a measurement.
{"formula": "Bi2MgSe4", "space_group": "R-3m", "property": "point defect", "of": {"defect": "Pb on Bi's site"}, "method": {"name": "HSE06 supercell at one k-point, with the atoms held where r²SCAN+rVV10 left them after a search in PBEsol, and corrected for its size", "program": "VASP 6.6.1, with our DFT code for the band gap and the permittivities, and pydefect 0.10.1 for the correction"}, "notes": ["Charges from +1 to −1 were calculated, in a supercell of 49 atoms whose images lie 10.8 Å apart. There, at one mean-value k-point, away from Γ, VASP relaxed eight defect structures with PBEsol, and then, with r²SCAN+rVV10, the best at each charge that the defect held. A relaxation stops, often at its first step in the second functional, once it is predicted to gain under 4 meV more in the first or 8 meV in the second, and that gain is counted. One that runs out of steps may have up to 50 meV left. The size correction (after Kumagai and Oba) uses a static permittivity of 14 to 53 by axis.", "Spin–orbit coupling is left out, and could move a level in the 6p shell of Pb by half an eV or more, though hardly one in its 6s shell.", "Only the nearest neighbours are listed, so longer bonds may be left out.", "A shallow level's depth isn't the hybrid's own, since the model takes its mass and permittivity from the study in r²SCAN.", "The remaining notes are on the crystal's structure and ground state.", "The ground state's two gaps alone don't show whether spin–orbit coupling has inverted the bands.", "Without spin–orbit coupling, the gap in r²SCAN+rVV10 of a compound of Pb, Bi or Po can be far wider than the real one, as it is in PbTe and Bi₂Te₃.", "With spin–orbit coupling a gap in r²SCAN+rVV10 is usually too narrow, unless the bands are inverted, so it needn't be nearer the real one than the gap without."], "structure": {"cell": {"a": 4.072, "c": 39.001}, "sites": [["Mg", "3a", 0, 0, 0], ["Bi", "6c", 0, 0, 0.4226], ["Se", "6c", 0, 0, 0.1296], ["Se", "6c", 0, 0, 0.2958]], "relaxed_in": "r²SCAN+rVV10", "starting_structure": "a guess, made by putting other elements into a known structure and scaling its cell"}, "values": {"host_band_gap_eV": 1.2, "stable_charges": [0, -1], "transition_levels": [{"charges": "0/-1", "above_valence_band_eV": 0.0, "below_conduction_band_eV": 1.2, "kind": "shallow acceptor"}]}, "ground_state": {"method": "r²SCAN+rVV10", "program": "our DFT code", "energy_above_hull_meV_per_atom": 12, "magnetic_order": "none"}, "notes_on_the_results": {"notes": ["VASP then ran HSE06 on three of the defect's structures and on the perfect cell, with the atoms held. Those are the states that were stable in r²SCAN or might become so, and the hybrid hasn't tested any other charge. The valence-band top is the perfect cell's highest level, moved by r²SCAN's step from its k-point to the true top, and the gap of 1.2 eV is HSE06's by our DFT code. These values leave out spin–orbit coupling, which narrows the ground state's gap by 0.65 eV.", "As the Fermi level rises through the gap, the defect's charge goes from 0 to −1. (0/−1) is shallow: no deeper state of its hole was found, and a hydrogen-like model with a calculated band mass of 0.51 free-electron masses binds it by under 0.01 eV. No positive state was found to be stable in the gap (though the crossing (+1/−1) lies only 0.09 eV inside the valence band).", "Counting from the valence-band top, the study from r²SCAN+rVV10's energies, in the same gap, has (0/−1) shallow, under 0.01 eV from the valence-band top by a hydrogen-like model.", "At a charge of −1, it has 6 Se at 2.92 to 3.18 Å, where Bi had 6 Se at 2.83 to 3.10 Å."], "on_the_method": {"known_error": "Only two deep acceptors' levels were checked, which were 0.06 and 0.13 eV deeper than measured."}}, "run_times": {"this_property": ["Our DFT code, r²SCAN single point, 2 runs (7 atoms): 7 s (64 k-points) and 13 s (256 k-points) on 4 vCPUs (AMD EPYC).", "Our DFT code, r²SCAN single point with band energies, 2 runs (7 atoms, 64 k-points): 6 s (bands at 3 k-points) and 12 s (bands at 48 k-points) on 4 vCPUs (AMD EPYC).", "Our DFT code, HSE06 single point with band energies (7 atoms, 100 k-points, bands at 3 k-points): 56 s on 16 vCPUs (AMD EPYC).", "Our DFT code, r²SCAN single point with band energies (7 atoms, 98 k-points, bands at 4 k-points): 7 s on 4 vCPUs (AMD EPYC).", "Our DFT code, r²SCAN DFPT Γ-point phonons, permittivity and Born charges with their ground state (7 atoms, 128 k-points, 432-point k-mesh for the density and further k-points of its own for the field's response): 67 s on 16 vCPUs (AMD EPYC).", "pydefect, finite-size charge corrections, 11 runs: 2 to 4 s each on 4 vCPUs, summing to 29 s.", "Its runs, timed or not, include those on the perfect crystal, and the semilocal search for the defect's structures."]}}